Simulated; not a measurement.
{"formula": "Bi8AuAsCl9", "space_group": "P2_1/c", "property": "electric field gradients and quadrupole couplings", "method": {"name": "r²SCAN+rVV10", "program": "dft", "known_error": "These runs use's own PAW data, which differ from the ground state's."}, "notes": ["Spin–orbit coupling is left out, which can move the gradients at and beside Bi and Au. In our tests it moved some heavy elements' by next to nothing, and Bi's in Bi₂Se₃ by over half.", "The remaining notes are on the crystal's structure and ground state.", "Without spin–orbit coupling, the gap in r²SCAN+rVV10 of a compound of Pb, Bi or Po can be far wider than the real one, as it is in PbTe and Bi₂Te₃.", "With spin–orbit coupling a gap in r²SCAN+rVV10 is usually too narrow, so it needn't be nearer the real one than the gap without."], "caution": "Some of these results are doubtful; see the notes after them.", "structure": {"cell": {"a": 10.275, "b": 14.847, "c": 14.122, "beta": 93.79}, "sites": [["Bi", "4e", 0.0323, 0.1392, 0.1892], ["Bi", "4e", 0.053, 0.6414, 0.6834], ["Bi", "4e", 0.2177, 0.0505, 0.5253], ["Bi", "4e", 0.3027, 0.6512, 0.975], ["Bi", "4e", 0.3245, 0.0141, 0.0443], ["Bi", "4e", 0.3815, 0.5706, 0.1788], ["Bi", "4e", 0.4102, 0.1878, 0.4313], ["Bi", "4e", 0.4507, 0.139, 0.6516], ["Au", "4e", 0.3652, 0.0061, 0.3656], ["As", "4e", 0.2123, 0.0052, 0.2146], ["Cl", "4e", 0.0121, 0.6277, 0.1279], ["Cl", "4e", 0.0222, 0.6366, 0.871], ["Cl", "4e", 0.1475, 0.0078, 0.8243], ["Cl", "4e", 0.1684, 0.1672, 0.0141], ["Cl", "4e", 0.1699, 0.6462, 0.5084], ["Cl", "4e", 0.2207, 0.2491, 0.758], ["Cl", "4e", 0.2585, 0.7406, 0.7486], ["Cl", "4e", 0.4961, 0.1027, 0.8761], ["Cl", "4e", 0.4955, 0.1323, 0.1203]], "relaxed_in": "r²SCAN+rVV10", "starting_structure": "a calculated one from the Materials Project"}, "values": {"sites": {"Bi1": {"Vzz_1e21_V_per_m2": -103, "asymmetry": 0.08, "Vzz_axis": "towards a neighbouring As", "isotope": "209Bi", "quadrupole_coupling_size_MHz": 1051, "highest_NQR_line_MHz": 175}, "Bi2": {"Vzz_1e21_V_per_m2": -99.0, "asymmetry": 0.04, "Vzz_axis": "towards a neighbouring As", "isotope": "209Bi", "quadrupole_coupling_size_MHz": 1010, "highest_NQR_line_MHz": 168}, "Bi3": {"Vzz_1e21_V_per_m2": 13.5, "asymmetry": 0.7, "Vzz_axis": "at 68° to its shortest bond (to Au)", "isotope": "209Bi", "quadrupole_coupling_size_MHz": 138, "highest_NQR_line_MHz": 22.0}, "Bi4": {"Vzz_1e21_V_per_m2": 15.8, "asymmetry": 0.67, "Vzz_axis": "at 85° to its shortest bond (to Au)", "isotope": "209Bi", "quadrupole_coupling_size_MHz": 162, "highest_NQR_line_MHz": 25.9}, "Bi5": {"Vzz_1e21_V_per_m2": -97.6, "asymmetry": 0.03, "Vzz_axis": "towards a neighbouring As", "isotope": "209Bi", "quadrupole_coupling_size_MHz": 996, "highest_NQR_line_MHz": 166}, "Bi6": {"Vzz_1e21_V_per_m2": 19.7, "asymmetry": 0.72, "Vzz_axis": "at 75° to its shortest bond (to Au)", "isotope": "209Bi", "quadrupole_coupling_size_MHz": 201, "highest_NQR_line_MHz": 32.1}, "Bi7": {"Vzz_1e21_V_per_m2": 15.4, "asymmetry": 0.84, "Vzz_axis": "at 67° to its shortest bond (to Au)", "isotope": "209Bi", "quadrupole_coupling_size_MHz": 157, "highest_NQR_line_MHz": 24.6}, "Bi8": {"Vzz_1e21_V_per_m2": -11.7, "asymmetry": 0.98, "isotope": "209Bi", "quadrupole_coupling_size_MHz": 119, "highest_NQR_line_MHz": 18.2}, "Au": {"Vzz_1e21_V_per_m2": -25.0, "asymmetry": 0.03, "isotope": "197Au", "quadrupole_coupling_size_MHz": 331, "highest_NQR_line_MHz": 165}, "As": {"Vzz_1e21_V_per_m2": -4.05, "asymmetry": 0.16, "isotope": "75As", "quadrupole_coupling_size_MHz": 30.5, "highest_NQR_line_MHz": 15.3}, "Cl1": {"Vzz_1e21_V_per_m2": 12.7, "asymmetry": 0.14, "isotope": "35Cl", "quadrupole_coupling_size_MHz": 25.2, "highest_NQR_line_MHz": 12.6}, "Cl2": {"Vzz_1e21_V_per_m2": 10.3, "asymmetry": 0.26, "isotope": "35Cl", "quadrupole_coupling_size_MHz": 20.4, "highest_NQR_line_MHz": 10.3}, "Cl3": {"Vzz_1e21_V_per_m2": -6.67, "asymmetry": 0.2, "isotope": "35Cl", "quadrupole_coupling_size_MHz": 13.2, "highest_NQR_line_MHz": 6.63}, "Cl4": {"Vzz_1e21_V_per_m2": -6.7, "asymmetry": 0.5, "isotope": "35Cl", "quadrupole_coupling_size_MHz": 13.2, "highest_NQR_line_MHz": 6.88}, "Cl5": {"Vzz_1e21_V_per_m2": -5.64, "asymmetry": 0.32, "isotope": "35Cl", "quadrupole_coupling_size_MHz": 11.1, "highest_NQR_line_MHz": 5.67}, "Cl6": {"Vzz_1e21_V_per_m2": 11.5, "asymmetry": 0.08, "isotope": "35Cl", "quadrupole_coupling_size_MHz": 22.8, "highest_NQR_line_MHz": 11.4}, "Cl7": {"Vzz_1e21_V_per_m2": 11.6, "asymmetry": 0.15, "isotope": "35Cl", "quadrupole_coupling_size_MHz": 23.0, "highest_NQR_line_MHz": 11.5}, "Cl8": {"Vzz_1e21_V_per_m2": 10.8, "asymmetry": 0.28, "isotope": "35Cl", "quadrupole_coupling_size_MHz": 21.3, "highest_NQR_line_MHz": 10.8}, "Cl9": {"Vzz_1e21_V_per_m2": 11.9, "asymmetry": 0.25, "isotope": "35Cl", "quadrupole_coupling_size_MHz": 23.5, "highest_NQR_line_MHz": 11.9}}}, "ground_state": {"method": "r²SCAN+rVV10", "program": "dft", "energy_above_hull_meV_per_atom": 0, "magnetic_order": "none"}, "notes_on_the_results": {"notes": ["The gradients are for atoms at rest. Vzz is the tensor's principal value of largest size. A coupling is the size of eQVzz/h, for the isotope's tabulated quadrupole moment Q (Stone, IAEA, INDC(NDS)-0833, 2021, and for Bi arXiv:2503.19488). A site's number counts its element's sites in the structure's order.", "By Löwdin's projections in the DFT code, Bi1's p orbital along the axis of Vzz holds 0.91 electrons, and the two across it 0.59 each on average; Bi2's p orbital along the axis of Vzz holds 0.90 electrons, and the two across it 0.58 each on average; Bi5's p orbital along the axis of Vzz holds 0.89 electrons, and the two across it 0.59 each on average. These counts move charge from anions to cations, so they compare only between sites with like neighbours, and to about 0.03 electron. In our tests such counts followed large changes of a gradient, but not always those of about 10%.", "The gradient at Au is less sure than the known error says. Those of linear gold(I) were 11 to 38% too small, and those of square-planar gold(III) up to 1.9 mm/s off, most of all where the measured one is near zero.", "Where the asymmetry is near 1, Vzz's sign and axis say little.", "The remaining notes are on the crystal's structure and ground state.", "The ground state's band edges weren't searched for again with spin–orbit coupling, so its gap with that may be too wide."]}, "run_times": {"this_property": ["r²SCAN+rVV10 single point with electric field gradients (76 atoms, 24 k-points): 63 s on 16 vCPUs (Intel Xeon).", "r²SCAN+rVV10 single point (76 atoms, 24 k-points): 5.0 min on 16 vCPUs (Intel Xeon).", "Together these used 97 vCPU-minutes."]}}